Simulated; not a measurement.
{"formula": "C3H8NaO6P", "space_group": "P2_1/c", "property": "Bader charges", "method": {"name": "r²SCAN+rVV10, with Bader's analysis of the density", "program": "our DFT code", "known_error": "In our tests on over 100 crystals, our DFT code's and VASP's mean charges of an element differed by 0.01 e in the median, and by about 0.3 e at most, in perchlorates, where our DFT code's match a calculation with all the electrons."}, "notes": ["Sites are numbered by element in the order of the structure's list, and are given only where an element's atoms differ by 0.05 e or more.", "A Bader charge is not an oxidation state: in a salt it's usually smaller, and in an alloy it also counts how the atoms share the space.", "Our own script averages the atoms' charges, and gives any maximum of the density on a bond between two like atoms of a non-metal or metalloid to those atoms.", "The remaining notes are on the crystal's structure and ground state.", "The gap in r²SCAN+rVV10 is typically 20 to 30% too narrow, by our tests."], "values": {"mean_charges_e": {"Na": 0.89, "H": 0.26, "C": 0.55, "P": 3.36, "O": -1.34}, "charges_of_unlike_sites_e": {"H1": 0.04, "H2": 0.04, "H3": 0.64, "H4": 0.05, "H5": 0.61, "H6": 0.64, "H7": 0.67, "H8": -0.57, "C1": -0.04, "C2": 0.02, "C3": 1.68, "O1": -1.19, "O2": -1.27, "O3": -1.26, "O4": -1.24, "O5": -1.53, "O6": -1.54}, "mean_basin_volumes_Å3": {"Na": 8.1, "H": 4.4, "C": 7.3, "P": 4.6, "O": 16.9}}, "structure": {"cell": {"a": 5.876, "b": 9.464, "c": 13.569, "beta": 113.46}, "sites": [["Na", "4e", 0.167, 0.0128, 0.141], ["H", "4e", 0.051, 0.0053, 0.5973], ["H", "4e", 0.0413, 0.0131, 0.2953], ["H", "4e", 0.1131, 0.2084, 0.7638], ["H", "4e", 0.264, 0.0315, 0.428], ["H", "4e", 0.2832, 0.1227, 0.952], ["H", "4e", 0.3305, 0.0187, 0.8752], ["H", "4e", 0.3736, 0.7256, 0.1402], ["H", "4e", 0.3891, 0.1274, 0.5814], ["C", "4e", 0.0994, 0.5268, 0.8769], ["C", "4e", 0.1508, 0.685, 0.8806], ["C", "4e", 0.1981, 0.7467, 0.9899], ["P", "4e", 0.432, 0.7238, 0.8521], ["O", "4e", 0.0498, 0.2383, 0.1956], ["O", "4e", 0.1022, 0.6432, 0.5004], ["O", "4e", 0.2213, 0.0969, 0.8764], ["O", "4e", 0.3551, 0.674, 0.0713], ["O", "4e", 0.3677, 0.6853, 0.7364], ["O", "4e", 0.4813, 0.1278, 0.111]], "relaxed_in": "r²SCAN+rVV10", "starting_structure": "a measured one from the Crystallography Open Database"}, "ground_state": {"method": "r²SCAN+rVV10", "program": "our DFT code", "energy_above_hull_meV_per_atom": 176, "magnetic_order": "none"}, "run_times": {"this_property": ["Our DFT code, r²SCAN+rVV10 single point with Bader charges (76 atoms, 60 k-points): 45 s on 16 vCPUs (AMD EPYC)."]}}